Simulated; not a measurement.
{"defect": "Al in place of Si", "place": "9.5 Å from the electrode's outer plane at interface 1, in the amorphous SiO₂", "stack": "amorphous SiO₂ between W(110) electrodes with 1.8 more O per nm²", "series": ["Al in place of the oxide's cation, in a stack of amorphous SiO₂ between W(110) electrodes with 1.8 more O per nm², by its depth", "Impurities in place of the oxide's cation in the middle of the oxide, in a stack of amorphous SiO₂ between W(110) electrodes with 1.8 more O per nm², by the element", "Al in place of the oxide's cation in the middle of the oxide, for amorphous SiO₂ between electrodes, by the electrode"], "model": "The clean cell has 210 atoms and an area of 114 Å², with sides of 10.4 and 11.0 Å. It repeats the electrode and the oxide with no vacuum, so it's a shorted capacitor with two interfaces, whose outer planes of metal are 19.6 Å apart. The electrode is 5 atomic planes of bcc W(110). It has r²SCAN's lattice. The oxide has 2 O atoms beyond its formula for each interface. The learned potential PET-MAD melted the oxide and cooled it over 19 ps to its bulk's density, with springs that kept the electrode whole, the silica fully bonded and the layers from mixing. r²SCAN took the lowest of 2 such stacks, tried 28 local disturbances on it (none of the last round lowered it by over 0.06 eV), and relaxed its atoms and period. It is one model, and a real interface has many structures. A barrier comes from a straight line through the oxide's inner potentials, extended towards the metal, though in a glass they can bend. ", "method": "Plane-wave PAW DFT, with waves that fade out about a cutoff of 510 eV and end at 561, a shifted 2×2×1 k-mesh and 0.2 eV of Gaussian smearing, extrapolated to none. The meta-GGA r²SCAN and the screened hybrid HSE06 each relaxed all the atoms, and the meta-GGA LAK is a single point on r²SCAN's structures. Each functional's last run had a search for lower electronic states, and a free spin unless a note says otherwise. A hybrid gives the oxide the widest gap of these, and is the least suited to the metal. The learned potential PET-MAD relaxed 15 starts at this site. r²SCAN relaxed 4 of the resulting forms, and then the lowest with its ions moved as for a higher and a lower charge. HSE06 began from r²SCAN's lowest, from any near rival of another charge, and with those moves if a level lay near the Fermi level. Before r²SCAN's lowest form was chosen, another learned potential relaxed 64 distortions of the best so far, which gave no new form to try. The lattice is the clean stack's. Every formation energy includes r²SCAN's step to a 4×4×1 mesh, which is +0.01 eV. The oxide's band edges are its bulk's in the same functional, lined up by the potential at its inner atoms. A glass's lie in the tails of its bands. The cell is neutral, so any charge on the defect comes from the electrodes, whose Fermi level sets it. Every value is for this cell's 8.8 × 10¹³ defects per cm², with no correction to a lone defect. Inside the oxide that density favours smaller charges, lowers a positive defect's levels and raises a negative one's. No value has vibrations or temperature.", "known_errors": "Against 10 measured barriers for electrons, in stacks with stoichiometric interfaces, HSE06 was 1.34 eV off on average (42% of their size), mostly too low. That failed our check, as it did no better between like cases than predicting no change. Against 8 measured barriers for electrons, in stacks with oxidised interfaces, HSE06 was 0.80 eV off on average (25% of their size), mostly too low. That failed our check, as it did no better between like cases than predicting no change. A defect's shift of the barrier had the measured sign in 9 of 9 cases in HSE06, as a median over sites, though 7 of those medians were under 0.1 eV. No formation energy or size of a shift was checked. Where this model's barriers differ from a real gate's, a defect inside the oxide can take another charge there, and its energy differs by about its charge times that. In r²SCAN, doubling the cell's area (at one k-point) lowered the formation energies of charged defects inside the oxide by 0.07 to 0.21 eV in HfO₂ (four cases, averaging 3.5% of their mean size) and by 0.4 to 0.5 eV in SiO₂ (three, 23%). It moved two in amorphous Al₂O₃ by −0.1 and +0.7 eV, the second of which had rebuilt the small cell's glass, and two at an interface by up to 0.06 eV. A harder search, from other random starts, agreed within 0.02 eV in 22 of 23 sampled cases, and lowered one O vacancy in a glass by 1.4 eV (23%). Both used only PET-MAD. Further starts from another learned potential lowered 5 of 50 cases by over 0.1 eV, by a median of 0.4 eV (19%) and up to 4.8, and the method says whether this case had those. No search annealed, so a lower form can still be missed, above all in a glass.", "notes": ["By a continuum model that is good to about a factor of two, with a charge of −1 its periodic copies raise the formation energy by roughly 0.3 eV, against a lone defect's between the same electrodes.", "In LAK the program warned that some Bader basins are unstable, as they can be in a metal, so those atoms' charges are less sure."], "conventions": "A formation energy exchanges atoms with fcc Al and Si. A solid element has its r²SCAN structure and no spin, and a hybrid's energy for a metal is a doubtful zero. Edges and peaks count from the Fermi level, and the near atoms' places from the defect, with z rising through the oxide from interface 1 to 2. The barrier runs from the Fermi level to the oxide's conduction edge, and HSE06's is for its own relaxed stack. The bands' shift fades towards a far electrode because the two are shorted. A peak is one in the density of Kohn–Sham states on the oxide's atoms near the defect, between −5 and +2.8 eV, and isn't a charge transition level. An orbital of both spins that lay wholly on those atoms would count as two states. The defect's charge state counts from the clean site, and is inferred from the count of electrons, the spin and the electrode's gain of Bader electrons, where those agree. Other charge states are given if they were found within 0.7 eV in r²SCAN, or 0.35 in HSE06. The electrode's gain is a tenth to four fifths of the charge, since the oxide's polarisation offsets part of it, and its outer layer can take part.", "the_site_in_the_clean_stack_in_r²SCAN": [{"atom": "Si115", "bonds_angstrom": ["O 1.59", "O 1.62", "O 1.62", "O 1.63"], "bader_charge": 3.36}], "formation_energy_eV": {"HSE06": 0.29, "LAK": -0.05, "r²SCAN": 0.12}, "inferred_charge_state": {"HSE06": "−1", "LAK": "−1", "r²SCAN": "−1"}, "electron_barrier_of_the_clean_interface_eV": {"HSE06": 2.77, "LAK": 2.27, "r²SCAN": 2.51}, "agreement_of_the_functionals": {"formation_energy": "within 0.05 eV of zero in some, with a spread of 0.34 eV, or 222% of its mean size"}, "relaxed_structure": {"HSE06": {"bonds_angstrom": {"Al211": {"O85": 1.72, "O136": 1.73, "O84": 1.75, "O158": 1.76}}, "largest_move_of_a_host_atom_angstrom": {"within 5 Å": 0.49, "beyond": 0.26}, "near_atoms_angstrom": {"Al211": [0.0, 0.0, 0.0], "O85": [1.02, -0.37, -1.34], "O136": [-0.68, -1.52, 0.46], "O84": [0.7, 0.87, 1.34], "O158": [-1.39, 0.96, -0.47], "Si172": [-2.47, 1.33, 0.63], "Si178": [-0.12, 1.76, 2.38], "Si150": [-1.56, -2.5, -0.39], "Si121": [1.87, 0.56, -2.26], "O186": [-1.7, 1.76, 2.01], "O147": [1.96, 2.03, -1.63], "O175": [-1.54, -2.29, -2.02], "O82": [-3.48, 0.11, 0.98], "O124": [-3.14, -2.39, 0.07], "O174": [1.25, 0.75, -3.77], "O169": [0.09, 1.16, 3.9], "O170": [1.78, 3.66, 0.38]}}, "r²SCAN": {"bonds_angstrom": {"Al211": {"O85": 1.73, "O136": 1.73, "O84": 1.75, "O158": 1.76}}, "largest_move_of_a_host_atom_angstrom": {"within 5 Å": 0.51, "beyond": 0.28}}}, "electrons": {"HSE06": {"oxide_edges_nearest_the_defect_in_the_clean_stack_eV": {"valence": -4.67, "conduction": 2.81}, "those_edges_as_the_layer_of_defects_shifts_them_eV": {"valence": -3.41, "conduction": 4.06}, "peaks_that_it_adds_in_that_gap": "none found", "bader_electrons_gained_by_the_electrode": -0.42, "bader_charges": {"Al211": 2.58, "O85": -1.67, "O136": -1.67, "O84": -1.68, "O158": -1.68}, "their_changes_from_the_clean_stack": {"O85": 0.0, "O136": 0.0, "O84": -0.01, "O158": 0.0}, "spin_on_the_near_atoms_muB": 0.0, "shift_of_the_oxide's_bands_eV_by_distance_from_that_interface": {"4 Å": 0.33, "6 Å": 0.89, "10 Å": 1.26, "13 Å": 0.8, "16 Å": 0.42}}, "LAK": {"oxide_edges_nearest_the_defect_in_the_clean_stack_eV": {"valence": -3.92, "conduction": 2.3}, "those_edges_as_the_layer_of_defects_shifts_them_eV": {"valence": -2.69, "conduction": 3.53}, "peaks_that_it_adds_in_that_gap": "none found", "bader_electrons_gained_by_the_electrode": -0.4, "bader_charges": {"Al211": 2.6, "O85": -1.69, "O136": -1.69, "O84": -1.69, "O158": -1.7}, "their_changes_from_the_clean_stack": {"O85": 0.01, "O136": 0.0, "O84": 0.0, "O158": 0.0}, "spin_on_the_near_atoms_muB": 0.0, "shift_of_the_oxide's_bands_eV_by_distance_from_that_interface": {"4 Å": 0.33, "6 Å": 0.86, "10 Å": 1.23, "13 Å": 0.79, "16 Å": 0.41}}, "r²SCAN": {"oxide_edges_nearest_the_defect_in_the_clean_stack_eV": {"valence": -3.82, "conduction": 2.54}, "those_edges_as_the_layer_of_defects_shifts_them_eV": {"valence": -2.6, "conduction": 3.77}, "peaks_that_it_adds_in_that_gap": "none found", "bader_electrons_gained_by_the_electrode": -0.39, "bader_charges": {"Al211": 2.59, "O85": -1.68, "O136": -1.68, "O84": -1.68, "O158": -1.69}, "their_changes_from_the_clean_stack": {"O85": 0.0, "O136": 0.0, "O84": 0.0, "O158": 0.0}, "spin_on_the_near_atoms_muB": 0.0, "shift_of_the_oxide's_bands_eV_by_distance_from_that_interface": {"4 Å": 0.32, "6 Å": 0.86, "10 Å": 1.24, "13 Å": 0.8, "16 Å": 0.41}}}, "run_times": ["search of the defect's forms with the learned potential PET-MAD (210 atoms): 154 s on 16 vCPUs (AMD EPYC).", "relaxation with r²SCAN, 2 runs (210 atoms): 64 to 230 s each on 16 vCPUs (AMD EPYC).", "single point with r²SCAN, 4 runs (210 atoms): 213 to 569 s each on 32 vCPUs (AMD EPYC).", "relaxation with r²SCAN, 6 runs (210 atoms): 307 to 529 s each on 32 vCPUs (AMD EPYC).", "relaxations with a learned potential, and not DFT (210 atoms): 9 s on one shared H100.", "single point with HSE06, 3 runs (210 atoms): 118 to 141 s each on one H200.", "relaxation with HSE06, 3 runs (210 atoms): 37 to 39 s each on one H200.", "single point with LAK, 2 runs (210 atoms): 445 to 704 s each on 32 vCPUs (AMD EPYC)."]}